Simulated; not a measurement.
{"material": "amorphous Hf₄₀Si₃₇Al₂₃ oxide", "family": "amorphous high-κ oxides", "design": {"base": "Hf", "second": "Al", "second_percent": 23, "third": "Si", "third_percent": 37, "fourth": null, "fourth_percent": 0, "nitrogen": 0}, "nominal_atomic_percent": {"Al": 7.97, "Hf": 13.86, "O": 65.34, "Si": 12.82}, "method": "One cell of this glass, which learned potentials quenched from the melt and DFT then relaxed. One cell's values scatter about the glass's. Springs kept the hot anions from pairing. So fast a quench leaves more disorder than a real glass has, and the composition may really crystallise or unmix. VASP then calculated the cells in r²SCAN+rVV10 at one k-point, without spin. A cell counts as relaxed if no force is over 0.15 eV/Å. A learned potential proposes how the ions follow a strain or a field, and directions in which it slides are pinned. That can leave one cell's modulus a fifth too high. The moduli are Voigt's averages, an upper bound. Neighbours are counted within 1.32 times the cation's usual distance to its three nearest anions, and their means are over the cations. The mean bond length averages each kind of bond's median. The formation energy is from the elements' crystals and molecules, whose runs had their own cutoff and k-meshes, with no correction. The electrons' responses are plain r²SCAN's. The spectrum is of independent electrons on a finer mesh, with the empty bands raised by HSE06's shift. Tauc's line is fitted where α is 30,000 to 200,000 per cm, and no gap is given where it ends well below the cells' lowest transitions. The index is at 633 nm, from ε∞ in a finite field, with that spectrum's dispersion.", "check_against_measurements": {"summary": "Against measurements on dense films and bulk glasses of oxides and oxynitrides, this method's mean error, and its root-mean-square error in a change, were: density 1% low and 5% (45 cases); Young's modulus 18% low and 21% (29 cases); index 1% high and 3% (34 cases); dielectric constant κ 3% low and 37% (76 cases); Tauc gap 13% low and 23% (31 cases, and 1 with no value). Over amorphous materials of all sorts, they were 1% high and 2% for 50 bond lengths, and 1% high and 13% for 53 coordination numbers. No formation energy or thermal conductivity was compared.", "properties": {"density": {"bar": "met", "least_change_taken_as_resolved": "12%"}, "Young's modulus": {"bar": "missed, with an error in a change of 21% (23% among films), against a bar of 11% and 64% for predicting no change", "least_change_taken_as_resolved": "26%"}, "refractive index": {"bar": "missed, with an error in a change of 4.1% among films, against a bar of 3.5% and 19% for predicting no change", "least_change_taken_as_resolved": "7%"}, "dielectric constant κ": {"bar": "missed, with an error in a change of 37% (45% among films), against a bar of 15% and 90% for predicting no change", "least_change_taken_as_resolved": "57%"}, "Tauc gap": {"bar": "missed, with an error in a change of 23%, against a bar of 9% and 39% for predicting no change", "least_change_taken_as_resolved": "26%"}, "mean bond length": {"bar": "missed, with an error in a change of 2.7% among films, against a bar of 2% and 22% for predicting no change", "least_change_taken_as_resolved": "4%"}, "mean coordination number": {"bar": "missed, with an error in a change of 13% (15% among films), against a bar of 10% and 69% for predicting no change", "least_change_taken_as_resolved": "17%"}}}, "atoms_in_the_cell": {"Al": 8, "Hf": 14, "O": 66, "Si": 13}, "density_g_per_cm3": 5.401, "youngs_modulus_gpa": 103.163, "mean_coordination": 5.0, "mean_bond_length_angstrom": 1.898, "formation_energy_ev_per_atom": -3.279, "static_dielectric_constant": 10.129, "refractive_index": 1.778, "tauc_gap_ev": 5.934, "bulk_modulus_gpa": 75.267, "shear_modulus_gpa": 40.566, "electronic_dielectric_constant": 3.095, "hse06_gap_between_levels_at_gamma_ev": 5.507, "failures": [], "structure_from_the_learned_potential": {"cubic_cell_side_angstrom": 10.885, "positions_angstrom": {"Al": [[3.225, 1.203, 7.866], [2.149, 7.667, 10.881], [5.241, 3.766, 3.46], [2.596, 3.844, 8.863], [2.559, 4.993, 4.285], [10.756, 8.949, 1.234], [4.934, 8.86, 10.525], [7.146, 7.435, 1.522]], "Hf": [[9.463, 6.833, 6.331], [2.725, 10.534, 2.156], [5.991, 10.664, 8.476], [0.029, 5.399, 9.275], [8.663, 10.873, 0.776], [0.839, 2.922, 6.714], [2.426, 4.469, 1.316], [6.832, 6.668, 4.537], [8.682, 3.778, 6.743], [5.795, 10.056, 2.577], [3.809, 7.501, 2.679], [0.889, 2.014, 10.825], [0.059, 3.641, 3.511], [5.014, 1.837, 10.846]], "O": [[9.628, 5.078, 2.61], [6.381, 4.972, 3.839], [8.303, 3.298, 1.578], [2.986, 6.487, 1.024], [9.829, 4.633, 10.766], [3.77, 4.632, 2.992], [4.28, 8.948, 1.254], [3.971, 4.911, 9.016], [3.474, 2.993, 0.466], [2.909, 6.82, 4.515], [1.984, 0.579, 0.576], [2.089, 0.997, 6.461], [1.656, 8.897, 1.207], [1.504, 4.223, 10.301], [8.105, 8.234, 5.846], [1.962, 2.052, 8.926], [9.77, 9.229, 10.611], [10.766, 1.226, 5.583], [9.891, 9.664, 7.925], [0.755, 9.647, 5.864], [1.681, 3.539, 4.856], [3.35, 2.981, 7.222], [5.962, 3.521, 10.041], [4.824, 1.484, 8.739], [7.988, 5.536, 5.794], [5.818, 3.943, 7.339], [8.226, 7.277, 3.096], [9.997, 10.253, 2.044], [5.222, 10.576, 10.388], [6.931, 10.478, 6.762], [1.722, 0.239, 3.818], [10.507, 7.378, 1.861], [3.181, 7.694, 7.117], [7.422, 0.788, 2.576], [6.164, 7.546, 10.798], [10.336, 6.724, 4.557], [8.199, 2.161, 5.686], [4.493, 0.612, 1.95], [1.359, 5.208, 2.968], [7.803, 5.931, 0.905], [10.249, 3.973, 5.528], [9.714, 2.055, 3.492], [3.908, 10.282, 7.804], [0.82, 7.004, 10.017], [6.455, 5.894, 8.764], [1.587, 9.458, 8.345], [7.253, 9.265, 1.414], [9.44, 5.47, 7.876], [5.306, 7.242, 5.673], [3.712, 5.149, 5.97], [8.251, 7.821, 8.931], [7.027, 1.447, 0.307], [0.223, 7.478, 7.257], [3.381, 8.339, 9.715], [3.828, 9.295, 3.523], [4.847, 2.985, 4.988], [5.761, 2.869, 2.063], [5.75, 7.328, 2.706], [6.474, 9.539, 4.344], [0.949, 3.021, 1.746], [5.738, 8.589, 8.69], [8.823, 10.614, 4.868], [1.317, 4.572, 7.818], [10.065, 2.85, 7.83], [10.002, 1.254, 10.839], [7.848, 10.402, 9.495]], "Si": [[9.248, 1.285, 4.824], [7.586, 9.767, 5.477], [3.102, 8.912, 8.184], [4.526, 3.71, 6.358], [5.534, 4.542, 8.907], [0.4, 9.062, 7.333], [8.827, 4.747, 1.122], [1.196, 0.228, 5.326], [3.805, 6.829, 5.912], [7.178, 2.187, 1.763], [8.978, 9.279, 9.199], [9.761, 6.699, 3.063], [6.709, 7.381, 9.256]]}}, "structure_relaxed_by_dft": {"cubic_cell_side_angstrom": 10.834, "positions_angstrom": {"Al": [[3.207, 1.209, 7.821], [2.128, 7.639, 10.834], [5.247, 3.848, 3.448], [2.591, 3.844, 8.823], [2.535, 5.007, 4.284], [10.705, 8.921, 1.211], [4.898, 8.816, 10.474], [7.105, 7.374, 1.504]], "Hf": [[9.573, 6.577, 6.179], [2.736, 10.483, 2.133], [5.956, 10.605, 8.402], [0.016, 5.389, 9.248], [8.618, 10.825, 0.779], [0.802, 2.919, 6.711], [2.419, 4.454, 1.317], [6.833, 6.772, 4.55], [8.539, 3.747, 6.763], [5.784, 9.949, 2.619], [3.776, 7.441, 2.666], [0.883, 2.023, 10.782], [0.045, 3.649, 3.513], [4.973, 1.779, 10.819]], "O": [[9.578, 5.026, 2.549], [6.362, 5.075, 3.797], [8.213, 3.246, 1.582], [2.979, 6.456, 0.996], [9.773, 4.531, 10.7], [3.765, 4.707, 2.991], [4.231, 8.905, 1.252], [3.981, 4.884, 8.979], [3.44, 2.959, 0.466], [2.882, 6.827, 4.52], [1.981, 0.564, 0.546], [2.064, 1.013, 6.429], [1.652, 8.844, 1.242], [1.502, 4.226, 10.262], [8.271, 8.109, 5.83], [1.941, 2.063, 8.878], [9.755, 9.255, 10.545], [10.717, 1.283, 5.511], [9.802, 9.681, 7.866], [0.723, 9.624, 5.796], [1.654, 3.565, 4.858], [3.339, 2.983, 7.187], [5.962, 3.462, 10.021], [4.813, 1.48, 8.667], [7.891, 5.512, 5.791], [5.832, 3.9, 7.312], [8.218, 7.239, 3.036], [9.926, 10.178, 2.074], [5.162, 10.524, 10.307], [6.948, 10.321, 6.72], [1.738, 0.273, 3.781], [10.432, 7.3, 1.687], [3.112, 7.651, 7.114], [7.326, 0.768, 2.698], [6.088, 7.481, 10.765], [10.419, 6.683, 4.39], [8.138, 2.158, 5.64], [4.507, 0.585, 1.931], [1.353, 5.207, 2.951], [7.749, 5.877, 0.856], [10.151, 4.087, 5.55], [9.639, 2.076, 3.445], [3.868, 10.237, 7.751], [0.804, 7.01, 9.952], [6.469, 5.835, 8.741], [1.524, 9.459, 8.287], [7.205, 9.213, 1.378], [9.391, 5.393, 7.855], [5.286, 7.239, 5.714], [3.706, 5.143, 5.955], [8.225, 7.786, 8.978], [6.964, 1.371, 0.394], [0.184, 7.461, 7.222], [3.33, 8.338, 9.678], [3.856, 9.262, 3.525], [4.856, 3.009, 4.947], [5.692, 2.87, 2.088], [5.719, 7.358, 2.692], [6.599, 9.24, 4.324], [0.948, 3.013, 1.757], [5.708, 8.532, 8.655], [8.836, 10.548, 4.849], [1.299, 4.579, 7.792], [9.974, 2.789, 7.785], [9.948, 1.261, 10.804], [7.781, 10.373, 9.457]], "Si": [[9.184, 1.286, 4.77], [7.677, 9.615, 5.471], [3.032, 8.893, 8.151], [4.521, 3.706, 6.329], [5.542, 4.494, 8.893], [0.34, 9.049, 7.266], [8.75, 4.671, 1.089], [1.185, 0.257, 5.276], [3.783, 6.823, 5.912], [7.093, 2.142, 1.841], [8.924, 9.261, 9.153], [9.744, 6.654, 2.943], [6.683, 7.331, 9.236]]}}, "run_times": ["melt and quench on the learned potential PET-MAD-S 1.6 (with VASP's single points, to correct its pressure), 6 runs (101 atoms): 5,868 to 7,641 s each on 4 vCPUs (AMD EPYC).", "r²SCAN+rVV10 relaxation in VASP, 6 runs (101 atoms): 303 to 621 s each on 16 vCPUs (AMD EPYC, Intel Xeon).", "r²SCAN response to a field in VASP, 4 runs (101 atoms): 960 to 1,529 s each on 16 vCPUs (AMD EPYC).", "r²SCAN+rVV10 force constants in VASP, 4 runs (101 atoms): 425 to 1,202 s each on 16 vCPUs (AMD EPYC, Intel Xeon).", "r²SCAN+rVV10 elastic constants in VASP, 6 runs (101 atoms): 763 to 1,156 s each on 16 vCPUs (AMD EPYC, Intel Xeon).", "HSE06 levels in VASP, 4 runs (101 atoms): 136 to 212 s each on 16 vCPUs (AMD EPYC, Intel Xeon).", "r²SCAN optical spectrum in VASP, 4 runs (101 atoms): 438 to 664 s each on 16 vCPUs (AMD EPYC)."]}